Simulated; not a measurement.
{"material": "amorphous Si₈₇Ca₁₃ oxide", "nominal_atomic_percent": {"Ca": 4.53, "O": 65.16, "Si": 30.31}, "how_its_cells_were_made": "The learned potential PET-MAD-S 1.6 cooled 6 melts of about 100 atoms (starting temperature 4000 to 4400 K) at 88 to 98 K/ps, with its pressure corrected to DFT's, to 45% of their starting temperature, and then to 300 K in a few ps. VASP, in r²SCAN+rVV10 without spin, then relaxed each glass's atoms and volume at 0 K. Springs kept the hot anions from pairing. So fast a quench leaves more disorder than a real glass has, and the composition may really crystallise or unmix.", "cells": 6, "density": {"method": "The volume that VASP's r²SCAN+rVV10 gave after the learned potential's quench.", "known_error": "It was 4% from the measured density (root mean square) in 45 oxide glasses and dense films.", "g_per_cm3": 2.33}, "thermal_conductivity": {"method": "Calculated by the harmonic theory of Allen and Feldman, in r²SCAN+rVV10 without spin, by our plane-wave PAW DFT code. That relaxed each cell's atoms again at its volume, to 0.003 eV/Å, and found its force constants by perturbation theory, at 500 eV and Γ. They were interpolated to 4×4×4 wavevectors, with the long-ranged forces of the Born charges. A mode's diffusivity sums its couplings to the others by the heat flux, and we gave that sum's delta function a Gaussian's standard deviation of 1.4 to 1.5 meV, which is four spacings of the lower half of the modes. The modes have Bose–Einstein statistics, and the structure is frozen at every temperature. Anharmonicity, the long free paths of sound waves, any electrons' heat and a film's interfaces are left out.", "known_error": "It usually reads low, and it failed its check on films. For about 55 bulk oxide glasses at room temperature, it gave a median 0.8 of the measured value, and 0.65 to 1.1 for eight in ten. About a quarter of those were measured as diffusivities, which we multiplied by our own heat capacities. For 19 oxide and nitride films the median was 0.8 too, but that range was 0.5 to 1.6, and it predicted the changes between one laboratory's films no better than assuming none. In–Zn and In–Ga–Zn oxides read 0.45 to 0.75, and no oxide of Hf or Zr could be checked. Other temperatures are nearly unchecked, and the cold values can be much lower still, as Si₃N₄'s was at 100 K.", "numerical_tests": "In tests on three to fourteen oxide cells each, other k-points, a higher cutoff or HSE06 moved the value at 300 K by under 2%. Twice the atoms moved Al₂O₃'s by 2%, and SiO₂'s by −1 ± 8%. VASP's force constants, with our own sum, agreed within 3% in two cells.", "cautions": ["Some of these results are doubtful; see the notes after them."], "at_300_k_w_per_m_k": 0.894, "its_standard_error_over_the_cells": 0.03, "by_cell_at_300_k_w_per_m_k": {"1": 0.926, "2": 1.01, "3": 0.885, "4": 0.816, "5": 0.874, "6": 0.855}, "thermal_diffusivity_at_300_k_mm2_per_s": 0.523, "by_temperature_w_per_m_k": {"100 K": 0.46, "150 K": 0.63, "200 K": 0.747, "250 K": 0.831, "300 K": 0.894, "400 K": 0.981, "500 K": 1.04, "600 K": 1.07}, "notes_on_the_results": {"cautions": ["In cell 1, some interpolated modes away from Γ are imaginary, and are left out."]}}, "minimum_thermal_conductivity": {"method": "Cahill and Pohl's formula, for comparison, with the speeds of sound from Voigt's averages of VASP's r²SCAN+rVV10 elastic constants. For those a learned potential proposed how the ions follow a strain.", "known_error": "For about 75 oxides and nitrides, the value at 300 K was a median 1.0 times the measured one, and 0.7 to 1.6 for eight in ten. Such cells' Young's moduli average about a fifth under the measured ones, so the speeds are probably a tenth low.", "longitudinal_and_transverse_speeds_km_per_s": [5.77, 3.37], "at_300_k_w_per_m_k": 1.0, "at_high_temperature_w_per_m_k": 1.1}, "thermodynamics": {"method": "Our harmonic sums over the same r²SCAN+rVV10 modes of our DFT code, at constant volume.", "known_error": "They weren't checked against measurements. They leave out anharmonicity, expansion, the glass transition and the configurational entropy.", "heat_capacity_j_per_g_k": {"100 K": 0.273, "150 K": 0.422, "200 K": 0.546, "250 K": 0.648, "300 K": 0.733, "400 K": 0.864, "500 K": 0.952, "600 K": 1.01}, "vibrational_entropy_at_300_k_j_per_k_and_mole_of_atoms": 15.0, "zero_point_energy_mev_per_atom": 100.0}, "vibrations": {"method": "Our sums over the same harmonic r²SCAN+rVV10 modes and Allen–Feldman diffusivities of our DFT code, with the cells pooled. A participation ratio is 1 where all atoms share a mode's energy equally.", "known_error": "They weren't checked against measurements. In four cells of various glasses, VASP's wavenumbers agreed within about 5 cm⁻¹ (root mean square). So small a cell describes the lowest band poorly, and overstates a localised mode's participation ratio.", "columns": ["per cent of the modes", "their mean diffusivity in mm²/s", "per cent of the conductivity at 300 K", "their mean participation ratio at Γ", "per cent of the infrared intensity at Γ, by the Born charges of every cell"], "by_wavenumber_per_cm": {"0 to 100": [6.8, 0.942, 19.8, 0.44, 0.2], "100 to 200": [12.5, 0.746, 27.9, 0.44, 1.0], "200 to 300": [12.2, 0.577, 19.6, 0.46, 1.8], "300 to 400": [13.3, 0.441, 14.6, 0.49, 4.7], "400 to 500": [12.2, 0.325, 8.6, 0.45, 11.5], "500 to 600": [5.2, 0.262, 2.5, 0.4, 2.5], "600 to 700": [4.7, 0.334, 2.3, 0.34, 2.5], "700 to 800": [6.4, 0.28, 2.1, 0.28, 4.3], "800 to 900": [5.6, 0.135, 0.7, 0.19, 6.0], "900 to 1000": [3.4, 0.079, 0.2, 0.09, 12.8], "1000 to 1100": [8.5, 0.168, 0.7, 0.19, 36.8], "1100 to 1200": [7.0, 0.272, 0.7, 0.22, 13.3], "1200 to 1300": [2.2, 0.207, 0.1, 0.1, 2.8]}}, "dielectric_response": {"method": "Perturbation theory in r²SCAN+rVV10 by our DFT code, on a shifted 2×2×2 mesh, with the ions' part from the harmonic modes at Γ. One soft mode can dominate that part in a cell, so these are medians over every cell.", "known_error": "These weren't themselves checked against measurements. In 356 oxide cells both constants were a median 2% above those of a method in VASP, whose static constant erred by about 25% against measured oxides. That one was 1.6 to 1.8 times too high for five of nine films with much La or Zr, and only 0.4 to 0.6 of the four highest measured constants, those of Nb₂O₅, SrTa₂O₆, LaLuO₃ and a bismuth borate.", "electronic_dielectric_constant": 2.25, "static_dielectric_constant": 4.83, "mean_born_charges_e": {"Ca": 2.29, "O": -1.64, "Si": 3.18}}, "run_times": ["r²SCAN+rVV10 relaxation, perturbation theory with a field and Allen–Feldman sums in our DFT code, 6 runs (98 to 101 atoms): 383 to 589 s each on 16 vCPUs (AMD EPYC, Intel Xeon)."]}